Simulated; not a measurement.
{"formula": "Y3AgAu2", "space_group": "P4/mmm", "property": "Mössbauer parameters", "of": {"nucleus": "197Au"}, "method": {"name": "r²SCAN", "program": "dft", "known_error": "Those of linear gold(I) were 11 to 38% too small, and those of square-planar gold(III) up to 1.9 mm/s off, most of all where the measured one is near zero."}, "notes": ["Spin–orbit coupling is left out, which can move the gradients at and beside Au. In our tests it moved some heavy elements' by next to nothing, and Bi's in Bi₂Se₃ by over half.", "The line was fitted to shifts from −1.47 to +2.45 mm/s, so one outside that range may be further off."], "structure": {"cell": {"a": 3.599, "c": 10.786}, "sites": [["Y", "1a", 0, 0, 0], ["Y", "2g", 0, 0, 0.3288], ["Ag", "1d", 0.5, 0.5, 0.5], ["Au", "2h", 0.5, 0.5, 0.1677]], "relaxed_in": "r²SCAN", "starting_structure": "a calculated one from the Alexandria database"}, "values": {"sites": {"Au": {"isomer_shift_mm_per_s": null, "quadrupole_splitting_mm_per_s": -0.2, "Vzz_1e21_V_per_m2": -1.87, "asymmetry": 0, "Vzz_axis": "along c"}}}, "ground_state": {"method": "r²SCAN", "program": "dft", "energy_above_hull_meV_per_atom": 23, "magnetic_order": "none"}, "notes_on_the_results": {"notes": ["The parameters are for atoms at rest. Velocities are for the γ ray of 77.3 keV. The splitting has the sign of eQVzz, for the ground level's tabulated quadrupole moment Q of +547 mb (Stone, IAEA, INDC(NDS)-0833, 2021).", "At Au the isomer shift comes out as +6.07 mm/s.", "At Au, a coarser mesh of k-points changes the quadrupole splitting by 0.05 mm/s.", "By Löwdin's projections in the DFT code, Au's d orbitals hold 9.59 electrons, and dxy + dx²−y² − (dxz + dyz)/2 − dz² is 0.00, with z along the axis of Vzz. These counts move charge from anions to cations, so they compare only between sites with like neighbours, and to about 0.03 electron. A positive imbalance makes Vzz more positive, but uneven p orbitals, which aren't counted, often outweigh it.", "The isomer shift is against a source in Pt, from the density at the nucleus by a straight line that is fitted to the measured shifts of 12 sites. It misses those by nearly a fifth of their range, so the shift isn't given as a value."]}, "run_times": {"this_property": ["r²SCAN single point with electric field gradients (6 atoms, 2,890 k-points): 43 s on 4 vCPUs (Intel Xeon).", "r²SCAN single point with electric field gradients on a coarser k-mesh as a check (6 atoms, 1,296 k-points): 23 s on 4 vCPUs (Intel Xeon).", "r²SCAN single point (6 atoms, 588 k-points): 21 s on 4 vCPUs (AMD EPYC).", "Together these used 5.8 vCPU-minutes."]}}